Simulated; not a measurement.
{"formula": "ZnS", "space_group": "F-43m", "property": "point defect", "of": {"defect": "In on Zn's site"}, "method": {"name": "DD-RSH-CAM supercell at one k-point, with the atoms relaxed from where r²SCAN left them after a search in PBEsol, and corrected for its size, with r²SCAN's changes of energy in a larger supercell of 128 atoms", "program": "VASP 6.6.1, with our DFT code for the band gap and the permittivities, and pydefect 0.10.1 for the correction", "known_error": "Seventeen donors' levels were 0.19 eV from measured ones on average, but the six deeper than 0.1 eV were 0.4 off and the worst 1.7; those tests had no larger supercell and no relaxation in the hybrid."}, "notes": ["Charges from +1 to −1 were calculated, in a supercell of 54 atoms whose images lie 11.4 Å apart. There, at one mean-value k-point, away from Γ, VASP relaxed ten defect structures with PBEsol, and then, with r²SCAN, the best at each charge that the defect held. A relaxation stops, often at its first step in the second functional, once it is predicted to gain under 4 meV more in the first or 8 meV in the second, and that gain is counted. One that runs out of steps may have up to 50 meV left. The size correction (after Kumagai and Oba) uses a static permittivity of 8.5.", "Only the nearest neighbours are listed, so longer bonds may be left out.", "The remaining notes are on the crystal's structure and ground state.", "The gap in r²SCAN is typically 20 to 30% too narrow, by our tests."], "caution": "Some of these results are doubtful; see the notes after them.", "values": {"host_band_gap_eV": 4.09, "stable_charges": null, "transition_levels": [{"charges": "+1/0", "above_valence_band_eV": null, "below_conduction_band_eV": null}, {"charges": "0/-1", "above_valence_band_eV": null, "below_conduction_band_eV": null}]}, "structure": {"cell": {"a": 5.39}, "sites": [["Zn", "4a", 0, 0, 0], ["S", "4c", 0.25, 0.25, 0.25]], "relaxed_in": "r²SCAN", "starting_structure": "a measured one from the Crystallography Open Database"}, "ground_state": {"method": "r²SCAN", "program": "our DFT code", "energy_above_hull_meV_per_atom": 0, "magnetic_order": "none"}, "notes_on_the_results": {"notes": ["VASP then relaxed the perfect cell and four of the defect's structures in DD-RSH-CAM, on the same lattice. The perfect cell's atoms hardly moved. The valence-band top is the perfect cell's highest level, moved by r²SCAN's step from its k-point to the true top, and the gap of 4.1 eV is DD-RSH-CAM's by our DFT code. DD-RSH-CAM's share of exact exchange falls from 100% at short range to 18% at long range, which is the inverse of the crystal's electronic permittivity, and is half way between at 0.4 Å.", "With r²SCAN, VASP also relaxed the states that are stable or nearly so in a larger supercell, of 128 atoms whose images lie 15.2 Å apart, and corrected them likewise. That changed their energies by −0.01 eV at +1, −0.11 eV at 0 and −0.15 eV at −1. DD-RSH-CAM wasn't run in that cell, and its energies at those charges are given the same changes.", "As the Fermi level rises through the gap, the defect's charge seems to go from +1 to 0, then −1. (+1/0) isn't settled: at a charge of 0, the study in r²SCAN, with self-interaction taken out, traps its electron, and the hybrid binds it less than that study does, and by under 0.6 eV if at all, starting from a structure from that study. Whatever that state's energy, the charges +1 and −1 cross 3.80 eV above the valence-band top and 0.29 eV below the conduction-band bottom, so the donor level is at least that deep. (0/−1) isn't settled: at a charge of 0, the study in r²SCAN, with self-interaction taken out, traps its electron, and the hybrid binds it less than that study does, and by under 0.6 eV if at all, starting from a structure from that study. The charge of −1 may not be stable at all, since the state at a charge of 0 may lie lower.", "Counting from the valence-band top, the study from r²SCAN's energies, in HSE06's gap of 3.4 eV, has (+1/0) at 2.80 eV. That puts (+1/0) 0.58 eV below HSE06's conduction-band bottom. That study's energy at a charge of 0 isn't plain r²SCAN's, whose self-interaction tends to spread a carrier. The trapped electron's energy is taken from its orbital, as calculated in the same structure without that carrier. Not all of that study's levels are settled.", "At a charge of +1, it has 4 S at 2.44 Å, where Zn had 4 S at 2.33 Å. At a charge of −1, it has 4 S at 2.61 to 3.04 Å and 3 Zn at 3.04 Å, where Zn had 4 S at 2.33 Å, and lies 1.1 Å off the site.", "The defect's own relaxation in DD-RSH-CAM gained 0.01 eV at +1 and 0.02 eV at −1. With self-interaction taken out, the study in r²SCAN traps an electron 0.58 eV from the conduction-band bottom, at a charge of 0. Methods can differ by half an eV or more on such a carrier, even on one structure.", "These further numbers aren't settled. A state at a charge of 0 isn't counted, since a carrier is bound less than in r²SCAN with its self-interaction taken out. If it is counted, then by DD-RSH-CAM's own states, at +1, 0 and −1, (+1/0) lies 0.29 eV below the conduction-band bottom, and (0/−1) lies 0.28 eV below the conduction-band bottom.", "No starting structure put a second electron into the first one's distortion, so a state with two may lie lower than any here, which would deepen its level or add one."]}, "run_times": {"this_property": ["Our DFT code, r²SCAN DFPT permittivity and Born charges with their ground state (2 atoms, 7×7×7 k-mesh, 7×7×7 k-mesh for the density and further k-points of its own for the field's response): 6 s on 4 vCPUs (AMD EPYC).", "Our DFT code, RPA@r²SCAN dielectric matrix at one q-point with its ground state (2 atoms, 2×2×2 k-mesh, 351 empty bands, 150 eV screening cutoff): 2 s on 4 vCPUs (AMD EPYC).", "Our DFT code, DD-RSH-CAM single point (2 atoms, 6×6×6 k-mesh): 6 s on 16 vCPUs (AMD EPYC).", "Our DFT code, r²SCAN single point (2 atoms, 6×6×6 k-mesh): 4 s on 4 vCPUs (AMD EPYC).", "Our DFT code, HSE06 single point (2 atoms, 6×6×6 k-mesh): 4 s on 16 vCPUs (AMD EPYC).", "Our DFT code, r²SCAN single point with band energies (2 atoms, 432 k-points, bands at 4 k-points): 3 s on 4 vCPUs (AMD EPYC).", "Our DFT code, r²SCAN DFPT Γ-point phonons, permittivity and Born charges with their ground state (2 atoms, 7×7×7 k-mesh, 7×7×7 k-mesh for the density and further k-points of its own for the field's response): 7 s on 4 vCPUs (AMD EPYC).", "pydefect, finite-size charge corrections, 19 runs: 2 to 3 s each on 4 vCPUs, summing to 46 s.", "Its runs, timed or not, include those on the perfect crystal, and the semilocal search for the defect's structures."]}}